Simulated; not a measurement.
{"formula": "Ba12Sr3Ca", "space_group": "P4/mmm", "property": "magnetic moments under pressure", "method": {"name": "r²SCAN, from cells of slightly less and more volume with the shape and atoms relaxed, at 0 K", "program": "dft", "known_error": "In our tests of r²SCAN on three strongly magnetic metals, the net moment's fall with pressure was within 12% of the measured one in two of them, but three times too small in YFe₂, and in 29 crystals whose d ln m/d ln V was 1 or more, another meta-GGA found no magnetic order in half, and typically differed by a factor of two in the rest."}, "caution": "Some of these results are doubtful; see the notes after them.", "values": {"log_moment_slope_with_log_volume": null, "hydrostatic_bulk_modulus_GPa": 9.7}, "structure": {"cell": {"a": 7.047, "c": 20.582}, "sites": [["Ba", "1a", 0, 0, 0], ["Ba", "1b", 0, 0, 0.5], ["Ba", "2g", 0, 0, 0.252], ["Ba", "4i", 0, 0.5, 0.1262], ["Ba", "4i", 0, 0.5, 0.3789], ["Sr", "1c", 0.5, 0.5, 0], ["Sr", "2h", 0.5, 0.5, 0.2526], ["Ca", "1d", 0.5, 0.5, 0.5]], "relaxed_in": "r²SCAN", "starting_structure": "a calculated one from the Alexandria database"}, "ground_state": {"method": "r²SCAN", "program": "dft", "energy_above_hull_meV_per_atom": 11, "magnetic_order": "ferromagnetic", "kind_of_order_is_decided_in_this_method": false}, "notes_on_the_results": {"notes": ["With 2% less and more volume (steps of 0.02 in ln V), and the shape and atoms relaxed, in the same magnetic order, the pressure changes by +0.20 and −0.19 GPa, which is a bulk modulus of 9.7 GPa. Each 1% of volume changes a by 0.37% and c by 0.27%.", "The integral of the spin density's size, which is 0.55 μB per atom, changes by −0.31% when squeezed and by +0.23% when stretched, but some spins turn over, so no slope is given.", "The remaining notes are on the crystal's structure and ground state.", "The magnetic order is undecided, since no order with opposed spins was tried. DFT often gives a metal weak moments that the real one lacks, so this one's may not be real."]}, "run_times": {"this_property": ["r²SCAN relaxation in a fixed cell, 8 runs (16 atoms, 100 k-points, spin-polarised): from 57 s (1 step) to 11 min (4 steps) on 16 vCPUs, summing to 26 min."]}}